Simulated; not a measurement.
{"step": "N2H4* → NH2NH* + H*", "covered_by": "Me-amd*, 4 in the cell, or 2.5 a nm²", "abbreviations": {"Me-amd": "N,N'-dimethylacetamidinate, C4H9N2"}, "face": "Ir(111)", "about": "Part of a network of reactions for the thermal atomic layer deposition of Ir on itself. The slab was cut from the crystal at rev-vdW-DF2's lattice (a = 3.859 Å), and is 11.1 Å thick, with its lowest 67% of atoms held. In rev-vdW-DF2's tests of this slab with Cl, CO and an adatom, a finer k-mesh than the energies' moved an energy of adsorption by up to 0.02 eV (1.0%), a wider cell (where the site was the same) by 0.05 eV (2.3%), and more held layers by 0.06 eV (2.9%), where the percentages are of those energies' mean size.", "method": "Plane-wave PAW DFT in our DFT code. rev-vdW-DF2 made the structures and vibrations, from starts that learned potentials proposed, and r²SCAN+rVV10, optB88-vdW and RPBE are single points on those structures. optB88-vdW is close kin to rev-vdW-DF2, so their agreement shows little. RPBE has no dispersion, so it binds large fragments too weakly, to the slab and to each other. A star marks what is adsorbed. Energies are electronic, with no zero-point energy unless they say so. PET-MAD ran with D3 dispersion. The slab is Ir150, with its lowest 100 atoms held, in a cell of 1.61 nm² by 30 Å, with a dipole correction. Its k-mesh is 2×2 shifted for structures and 3×3 shifted for energies, which are extrapolated from a Gaussian smearing of 0.2 eV. Each energy had a search for lower electronic states. rev-vdW-DF2's also tested for a magnet, and the other methods have spin only where it found one. In a bond or a structure the slab's atoms are marked (s) and the layer's (l), and z is from the slab's highest atom under the layer alone. Atoms count as bonded within 1.22 times the sum of their covalent radii plus 0.1 Å, and hollows of different stacking aren't told apart. Wavenumbers are with the slab held still, so by the reduced mass the stretch of a bond to one of its atoms is too low, by up to about half where that atom is much the lighter. The layer is held still too, so the stretch of a heavy atom's bond to one of its light atoms can be several times too low. The layer's copies are spectators, and whatever the equation names is added to them. Every structure has that same count, which stay whole on the slab but are arranged anew, and its energy is taken against the layer alone, as its own search arranged it, which needn't be the lowest way. What is added can squeeze the spectators into the rest of a small cell, which can cost more than on a wide face at this coverage. Only a metal atom that is added, bare or in a complex, may bond to spectators, and not if one of its ligands is their like. Any other bond to one counts as another species, and so as another step. Whether such a layer would form, or last at a process's temperature, isn't tested here. Each reactant and product is at its lowest found, in a cell of its own with the whole layer.", "the_layer_alone_in_rev-vdW-DF2": {"copies_by_their_bonds": {"N to 1 Ir (×2)": 4}}, "search": "The learned potential PET-MAD began 18 scans and 40 guesses with the bonds half made, tried tops in 64 further arrangements of the spectators, and refined the lowest. DFT tried 3 of its lowest paths, and a lower one may exist. Moves between sites, of the spectators too, are taken to be faster than the step.", "known_errors": ["Against 15 barriers of small molecules on Ru, Rh, Ir and NiAl, derived from measurements (three are those of functionals that match molecular beams, one of them RPBE), the mean absolute error was 0.41 eV (46% of the mean size) in rev-vdW-DF2, 0.50 (55%) in r²SCAN+rVV10, 0.35 (39%) in optB88-vdW and 0.16 (18%) in RPBE. On average rev-vdW-DF2 put the 7 from the gas 0.56 eV (77%) too low, the 5 splittings on the surface 0.29 eV (31%) too low and the 3 recombinations 0.28 eV (22%) too high. In rev-vdW-DF2, 29 differences between them of over 0.2 eV (0.87 on average) were 58% off, and 86% had the right sign. So rev-vdW-DF2 missed our pass mark (0.2 eV and 25%, with differences under 50% off and 85% right in sign). RPBE met it. Trends between faces are barely tested. No measured case had a halogen, a precursor or a large ligand, or was on Mo or a silicide.", "That check is of clean faces. Among spectators only two values were checked, water's binding among O on Ru and CO's barrier to burning among O on Rh (with 0.44 of a layer, against the measured 0.5), and the mean absolute error was 0.18 eV (20% of the mean size) in rev-vdW-DF2, 0.33 (37%) in r²SCAN+rVV10, 0.18 (21%) in optB88-vdW and 0.27 (30%) in RPBE. These are too few for a pass.", "A lower arrangement may exist. A fragment that is no step's reactant has seldom had such a start.", "Of 161 random states and tops on covered faces, a search twice as long from another seed found one lower by over 0.1 eV for 29 (18%), by 1.12 eV at most, and only a higher one for 25. It found one for 1 of the 2 that had none.", "In 14 random cases with no spin in the narrower cells, VASP's r²SCAN+rVV10 gave the saddles' heights over their two ends within 0.008 eV of this program's on average (1.0% of their mean size), and 0.04 eV at worst."], "outcome": "The top is a saddle that was converged on DFT's forces, with a negative curvature along its mode. DFT relaxations from its two sides gave the structures before and after it. Those could stop at 0.05 eV/Å, so either may be a shelf and no true minimum.", "top_above_the_reactants_eV": {"covered": {"rev-vdW-DF2": 0.71, "r²SCAN+rVV10": 0.71, "optB88-vdW": 0.81, "RPBE": 0.87, "range": "0.16 eV, 21% of their mean size (0.10 eV without RPBE)"}, "clean": {"rev-vdW-DF2": 0.69, "r²SCAN+rVV10": 0.74, "optB88-vdW": 0.71, "RPBE": 0.72}}, "top_above_the_free_molecule_eV": {"covered": {"rev-vdW-DF2": -0.57, "r²SCAN+rVV10": -0.75, "optB88-vdW": -0.5, "RPBE": 0.51, "range": "1.26 eV, 216% of their mean size (0.25 eV without RPBE)", "signs": "differ, but only by RPBE's"}, "clean": {"rev-vdW-DF2": -1.04, "r²SCAN+rVV10": -1.26, "optB88-vdW": -0.93, "RPBE": -0.02}}, "top_above_the_products_eV": {"covered": {"rev-vdW-DF2": 0.91, "r²SCAN+rVV10": 1.04, "optB88-vdW": 0.9, "RPBE": 0.81, "range": "0.23 eV, 25% of their mean size (0.14 eV without RPBE)"}, "clean": {"rev-vdW-DF2": 1.02, "r²SCAN+rVV10": 1.14, "optB88-vdW": 1.01, "RPBE": 0.96}}, "reaction_energy_eV": {"covered": {"rev-vdW-DF2": -0.2, "r²SCAN+rVV10": -0.33, "optB88-vdW": -0.1, "RPBE": 0.05, "range": "0.38 eV, 224% of their mean size (0.23 eV without RPBE)", "signs": "differ, but only by RPBE's"}, "clean": {"rev-vdW-DF2": -0.33, "r²SCAN+rVV10": -0.4, "optB88-vdW": -0.3, "RPBE": -0.24}}, "rise_of_the_top_from_the_clean_face_eV": {"rev-vdW-DF2": 0.47, "r²SCAN+rVV10": 0.51, "optB88-vdW": 0.43, "RPBE": 0.53, "range": "0.10 eV, 21% of their mean size (0.08 eV without RPBE)", "signs": "agree"}, "rates": {"about": "By transition-state theory, at kT/h over the highest in free energy of the top and the two sides, with no tunnelling, diffusion or count of equivalent paths. Where two fragments meet, a constant is per site, and is to be multiplied by both coverages. The adsorbate's atoms vibrate harmonically on a rigid slab, with imaginary modes and those under 50 cm⁻¹ raised to that, which understates the entropy of what is loosely bound. They leave out the layer's own vibrations and the entropy of its arrangements.", "°C": [200, 300, 400], "forward": {"rev-vdW-DF2_zero_point_change_to_the_top_eV": -0.2, "rev-vdW-DF2_prefactor_over_the_top_at_300_°C_per_s": "1.5e+12", "log10_rate_constant_per_s": {"rev-vdW-DF2": [6.7, 7.7, 8.4], "r²SCAN+rVV10": [6.7, 7.7, 8.4], "optB88-vdW": [5.7, 6.8, 7.7], "RPBE": [5.0, 6.3, 7.2], "range": [1.7, 1.4, 1.2], "range_without_RPBE": [1.0, 0.9, 0.7]}}, "backward": {"rev-vdW-DF2_zero_point_change_to_the_top_eV": -0.08, "rev-vdW-DF2_prefactor_over_the_top_at_300_°C_per_s": "1.1e+13", "log10_rate_constant_per_s": {"rev-vdW-DF2": [4.2, 5.7, 6.9], "r²SCAN+rVV10": [2.7, 4.6, 5.9], "optB88-vdW": [4.2, 5.8, 6.9], "RPBE": [5.1, 6.6, 7.6], "range": [2.4, 2.0, 1.7], "range_without_RPBE": [1.5, 1.2, 1.0]}}, "from_the_gas": {"about": "Of an ideal gas that is trapped at every collision, and then either leaves or takes this step, on 15 sites a nm². It assumes a free way to where the path begins, which may be a ready hole in the layer, so the real chance may be orders of magnitude lower.", "collisions_per_site_and_s_at_10_Pa": [14000.0, 13000.0, 12000.0], "log10_chance_per_collision_if_the_way_in_is_free": {"rev-vdW-DF2": [0.0, 0.0, -0.1], "r²SCAN+rVV10": [0.0, 0.0, 0.0], "optB88-vdW": [0.0, -0.1, -0.3], "RPBE": [-9.1, -8.3, -7.6], "range": [9.1, 8.3, 7.6], "range_without_RPBE": [0.0, 0.1, 0.3]}}}, "in_rev-vdW-DF2": {"apart": {"N2H4*": "N to 1 Ir", "H*": "H to 1 Ir", "NH2NH*": "N to 2 Ir; N to 1 Ir"}, "along_the_path": {"before": {"eV_against_the_top_on_the_structures_mesh": -0.52, "parting_N4–H6_Å": 1.03, "bonded": "N to 1 Ir (×2)"}, "top": {"eV_against_the_top_on_the_structures_mesh": 0.0, "parting_N4–H6_Å": 1.41, "bonded": "N to 1 Ir (×2); H to 1 Ir"}, "after": {"eV_against_the_top_on_the_structures_mesh": -0.75, "parting_N4–H6_Å": 2.73, "bonded": "N to 1 Ir (×2); H to 1 Ir"}}, "at_the_top": {"bonds_to_the_slab_Å": {"N1–Ir(s)": [2.13], "N4–Ir(s)": [2.12], "H6–Ir(s)": [1.79]}, "own_bonds_Å": {"N1–H2": 1.03, "N1–H3": 1.03, "N1–N4": 1.45, "N4–H5": 1.03}, "bader_charge_e": 0.01, "bader_charges_e": {"N1": -0.67, "H2": 0.38, "H3": 0.4, "N4": -0.63, "H5": 0.34, "H6": 0.19}, "work_function_eV": {"the_layer_alone": 3.1, "with_it": 2.82}, "wavenumbers_cm-1": "1183i 179 226 315 390 491 623 675 885 961 1026 1154 1185 1271 1510 3208 3261 3336", "to_the_nearest_spectators_Å": ["H3–N(l) 2.23", "H6–H(l) 2.41", "H5–C(l) 2.71"], "structure_Å": "N1 0.00 0.00 1.95; H2 0.77 0.58 2.32; H3 -0.89 0.15 2.46; N4 0.35 -1.41 1.92; H5 0.90 -1.67 2.75; H6 -0.88 -1.91 1.46; Ir(s) -0.28 0.51 -0.10; Ir(s) 1.04 -1.84 -0.04; Ir(s) -1.72 -1.90 -0.11; N(l) -3.01 0.70 2.07; H(l) -1.74 -3.29 3.24; C(l) 2.99 -3.40 2.86"}}, "notes": ["Some of the clean face's values are from a cell of another width."], "doubts": ["The barrier to getting through the layer from the gas has no estimate here, and may be what limits this step."], "run_times": ["a search for a fragment's layers with the learned potential PET-MAD (270 atoms): 10,262 s on 16 vCPUs (AMD EPYC).", "anneals by molecular dynamics, and relaxations with a learned potential, and not DFT (210 atoms): 48 s on one shared H100.", "relaxations with a learned potential, and not DFT (210 atoms): 1 s on one shared H100.", "rev-vdW-DF2 relaxation of a slab in our DFT code, 4 runs (210 atoms): 426 to 557 s each on 16 vCPUs (AMD EPYC).", "rev-vdW-DF2 single point on a slab in our DFT code, with a search for lower electronic states, 2 runs (210 to 216 atoms): 912 to 1,086 s each on 32 vCPUs (AMD EPYC, Intel Xeon).", "a search for a fragment's poses with the learned potential PET-MAD (156 atoms): 227 s on 16 vCPUs (AMD EPYC).", "a search for a step's saddles with the learned potential PET-MAD, 2 runs (156 to 216 atoms): 801 to 2,902 s each on 16 vCPUs (AMD EPYC, Intel Xeon).", "a search for a fragment's poses among spectators with the learned potential PET-MAD (216 atoms): 1,384 s on 16 vCPUs (AMD EPYC).", "rev-vdW-DF2 search for a saddle and its ends in our DFT code, with the learned potential PET-MAD choosing the steps (216 atoms): 6,404 s on 16 vCPUs (Intel Xeon).", "r²SCAN+rVV10 single point on a slab in our DFT code, with a search for lower electronic states, 2 runs (210 to 216 atoms): 485 to 612 s each on 32 vCPUs (AMD EPYC, Intel Xeon).", "optB88-vdW single point on a slab in our DFT code, with a search for lower electronic states, 2 runs (210 to 216 atoms): 194 to 339 s each on 32 vCPUs (Intel Xeon).", "RPBE single point on a slab in our DFT code, with a search for lower electronic states, 2 runs (210 to 216 atoms): 148 to 217 s each on 32 vCPUs (AMD EPYC, Intel Xeon).", "rev-vdW-DF2 single point on a slab in our DFT code, with a search for lower electronic states (210 atoms): 254 s on 16 vCPUs (Intel Xeon).", "rev-vdW-DF2 force constants of an adsorbate by finite differences in our DFT code (216 atoms): 7,013 s on 16 vCPUs (Intel Xeon)."]}